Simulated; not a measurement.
{"material": "TiIr on diamond(110)", "family": "contacts to diamond", "design": {"semiconductor": "diamond", "face": "(110)", "contact": "TiIr", "termination": null}, "name": "TiIr on diamond(110)", "semiconductor": "diamond", "semiconductor_face": "(110)", "contact": "TiIr", "contact_structure": "relaxed from COD 1523519", "contact_space_group": "P4/mmm", "spin": "none, so any magnetic order is left out", "terminating_element": null, "segregated_element": null, "method": "Periodic cells of alternating semiconductor and contact, each with two interfaces and its own orientation of the contact, which takes the strain. The learned potential PET-MAD chose each cell's endings and arrangement. Our DFT code then relaxed all but the semiconductor's middle in r²SCAN (PAW, 480 eV). A barrier joins r²SCAN's Fermi level to the bulk's HSE06 band edges through the electrostatic potential in that middle, with spin–orbit coupling in the valence edge. It and the interface energy are means of the cell's two interfaces. The interface energy is against the bulk semiconductor and a bulk supercell of the strained contact that is free to distort, at the chemical potentials given, which are in the middle of any range that is left free, and against the pure element for any added atoms. That supercell has the area in which the cell was searched, and is at least 8 Å thick. The interface energy with no reservoir has each cell at the potentials that favour it least, of those that the two crystals allow. A relaxation has settled once its forces are under 0.12 eV/Å and the next step promises under 0.03 eV, or once they are under 0.35 eV/Å and two steps have gained under 0.03 eV.", "check_against_measurements": {"summary": "This method failed its comparison with measurements on such contacts. Against published hole barriers of 38 contacts on bare or terminated diamond, it was 0.62 eV off (root mean square), and 0.31 eV too high on average. The difference between two contacts or terminations was 0.66 eV off, which ties with the 0.67 eV of predicting none. Compounds and interface energies are unchecked. That comparison came before terminated faces were made to keep their order, and a rerun of most of those cases was no better. The calculated gap is 5.30 eV, against a measured 5.47 (as quoted by Baumann and Nemanich, Journal of Applied Physics 83, 2072, 1998). So these values are this method's, and aren't known to be a real contact's.", "properties": {}}, "notes": ["with one cell, the barrier is that of the arrangement found, and another search could give a different one", "every interface is clean and at 0 K; the search lets the outer 3 to 4 Å of each crystal mix, which for a reactive metal can take up most or all of the contact, as that may be only 11 Å thick", "the search is short and can miss the lowest arrangement, and the barriers have no image lowering or band bending", "the k-mesh is shifted to leave out the zone's centre, so states at a band's very edge aren't sampled; a negative barrier means that the Fermi level lies in the band, and its size is rough", "VASP supplied the band edges' small steps from the k-mesh to the true extrema, and the spin–orbit shift"], "electron_barrier_eV": 4.51, "hole_barrier_eV": 0.78, "hse06_band_gap_eV": 5.3, "interface_energy_J_per_m2": 2.5, "interface_energy_with_no_reservoir_J_per_m2": 3.34, "values_are": "means over the cells", "cells_without_a_result": 0, "barrier_standard_error_eV": 0.14, "barrier_standard_error_is": "from the 0.14 eV by which such a contact's cells usually scatter", "chemical_potentials_against_the_elements_eV": {"C": 0.0, "Ti": -0.94, "Ir": -0.94}, "cells": [{"contact_face": "(001)", "contact_strains_percent": [5.4, -0.6], "area_angstrom2": 53.8, "formula": "C144Ir24Ti30", "electron_barrier_eV": 4.51, "hole_barrier_eV": 0.78, "interface_energy_J_per_m2": 2.5, "k_mesh": [6, 2, 1], "largest_force_eV_per_angstrom": 0.298, "relaxation_settled": true, "thickest_mixed_layer_angstrom": 0.0, "contact_atoms": 54, "contact_atoms_over_3.6_angstrom_from_the_semiconductors": 38, "structure_from_the_learned_potential": {"lattice_angstrom": [[2.518, 3.561, 0.0], [-10.071, 7.121, 0.0], [5.894, -2.34, 30.904]], "species": ["Ir", "Ir", "Ir", "Ir", "Ir", "Ir", "Ti", "Ti", "Ti", "Ti", "Ti", "Ti", "C", "C", "C", "C", "C", "C", "C", "C", "C", "C", "C", "C", "C", "C", "C", "C", "C", "C", "C", "C", "C", "C", "C", "C", "C", "C", "C", "C", "C", "C", "C", "C", "C", "C", "C", "C", "C", "C", "C", "C", "C", "C", "C", "C", "C", "C", "C", "C", "C", "C", "C", "C", "C", "C", "C", "C", "C", "C", "C", "C", "C", "C", "C", "C", "C", "C", "C", "C", "C", "C", "C", "C", "C", "C", "C", "C", "C", "C", "C", "C", "C", "C", "C", "C", "C", "C", "C", "C", "C", "C", "C", "C", "C", "C", "C", "C", "C", "C", "C", "C", "C", "C", "C", "C", "C", "C", "C", "C", "C", "C", "C", "C", "C", "C", "C", "C", "C", "C", "C", "C", "C", "C", "C", "C", "C", "C", "C", "C", "C", "C", "C", "C", "C", "C", "C", "C", "C", "C", "C", "C", "C", "C", "C", "C", "Ti", "Ti", "Ti", "Ti", "Ti", "Ti", "Ir", "Ir", "Ir", "Ir", "Ir", "Ir", "Ti", "Ti", "Ti", "Ti", "Ti", "Ti", "Ir", "Ir", "Ir", "Ir", "Ir", "Ir", "Ti", "Ti", "Ti", "Ti", "Ti", "Ti", "Ir", "Ir", "Ir", "Ir", "Ir", "Ir", "Ti", "Ti", "Ti", "Ti", "Ti", "Ti"], "cartesian_positions_angstrom": [[-5.438, 7.873, -10.426], [-8.443, 7.266, -10.432], [-4.986, 4.86, -10.399], [1.203, 3.142, -10.377], [-2.086, 5.44, -10.22], [-1.676, 2.55, -10.207], [-6.641, 6.102, -8.725], [-7.229, 9.019, -8.719], [-3.807, 6.692, -8.627], [0.02, 1.302, -8.619], [-0.287, 4.335, -8.506], [-3.491, 3.66, -8.511], [-0.022, 2.678, -6.949], [-3.769, 5.329, -6.948], [-5.067, 6.162, -6.939], [1.277, 1.85, -6.936], [-2.505, 6.221, -6.906], [-1.276, 1.772, -6.907], [-1.263, 5.371, -6.896], [-2.518, 2.624, -6.895], [-7.55, 9.846, -6.889], [-6.307, 5.284, -6.894], [-6.294, 8.948, -6.878], [-7.553, 6.193, -6.881], [-5.058, 7.108, -5.688], [-0.003, 3.573, -5.674], [-3.768, 4.437, -5.673], [-8.801, 8.025, -5.686], [-6.298, 8.002, -5.678], [-5.038, 3.562, -5.66], [1.256, 4.448, -5.657], [-1.27, 4.441, -5.658], [-3.792, 7.972, -5.666], [-7.544, 7.141, -5.681], [-2.516, 3.558, -5.66], [0.007, 0.039, -5.661], [-0.005, 2.667, -4.406], [-5.05, 6.22, -4.413], [-3.78, 5.341, -4.408], [1.26, 1.787, -4.407], [-6.288, 8.898, -4.411], [-2.522, 6.228, -4.394], [-1.264, 1.774, -4.394], [-7.549, 9.791, -4.405], [-1.263, 5.34, -4.397], [-2.52, 2.666, -4.393], [-7.561, 6.235, -4.406], [-6.31, 5.332, -4.405], [-7.553, 7.121, -3.147], [-6.294, 8.011, -3.147], [-2.518, 7.121, -3.147], [-3.777, 4.451, -3.147], [-5.036, 7.121, -3.147], [-3.777, 8.011, -3.147], [-2.518, 3.561, -3.147], [-1.259, 4.451, -3.147], [-7.553, 10.682, -3.147], [-8.812, 8.011, -3.147], [0.0, 3.561, -3.147], [-1.259, 0.89, -3.147], [-6.294, 8.902, -1.888], [-7.553, 6.231, -1.888], [-3.777, 5.341, -1.888], [-2.518, 6.231, -1.888], [-6.294, 5.341, -1.888], [-5.036, 6.231, -1.888], [-1.259, 5.341, -1.888], [-2.518, 2.67, -1.888], [-8.812, 8.902, -1.888], [-7.553, 9.792, -1.888], [-1.259, 1.78, -1.888], [0.0, 2.67, -1.888], [-7.553, 7.121, -0.629], [-6.294, 8.011, -0.629], [-2.518, 7.121, -0.629], [-3.777, 4.451, -0.629], [-5.036, 7.121, -0.629], [-3.777, 8.011, -0.629], [-2.518, 3.561, -0.629], [-1.259, 4.451, -0.629], [-7.553, 10.682, -0.629], [-8.812, 8.011, -0.629], [0.0, 3.561, -0.629], [1.259, 4.451, -0.629], [-6.294, 8.902, 0.629], [-7.553, 6.231, 0.629], [-3.777, 5.341, 0.629], [-2.518, 6.231, 0.629], [-6.294, 5.341, 0.629], [-5.036, 6.231, 0.629], [-1.259, 5.341, 0.629], [-2.518, 2.67, 0.629], [-8.812, 8.902, 0.629], [-7.553, 9.792, 0.629], [-1.259, 1.78, 0.629], [0.0, 2.67, 0.629], [-7.553, 7.121, 1.888], [-6.294, 8.011, 1.888], [-2.518, 7.121, 1.888], [-3.777, 4.451, 1.888], [-5.036, 7.121, 1.888], [-3.777, 8.011, 1.888], [-2.518, 3.561, 1.888], [-1.259, 4.451, 1.888], [-7.553, 10.682, 1.888], [-8.812, 8.011, 1.888], [0.0, 3.561, 1.888], [1.259, 4.451, 1.888], [-6.294, 8.902, 3.147], [-7.553, 6.231, 3.147], [-3.777, 5.341, 3.147], [-2.518, 6.231, 3.147], [-6.294, 5.341, 3.147], [-5.036, 6.231, 3.147], [-1.259, 5.341, 3.147], [-2.518, 2.67, 3.147], [-8.812, 8.902, 3.147], [-7.553, 9.792, 3.147], [-1.259, 1.78, 3.147], [0.0, 2.67, 3.147], [-3.778, 8.008, 4.396], [-0.004, 3.56, 4.409], [-5.038, 3.56, 4.396], [-5.036, 7.12, 4.39], [-1.255, 4.459, 4.408], [-6.291, 8.011, 4.395], [-7.551, 7.128, 4.405], [-8.817, 8.001, 4.413], [2.512, 3.557, 4.402], [1.253, 4.452, 4.407], [-3.779, 4.452, 4.414], [-2.513, 3.572, 4.412], [-2.514, 6.23, 5.668], [-1.248, 5.382, 5.67], [-6.294, 5.353, 5.658], [-0.008, 2.66, 5.684], [-5.041, 6.227, 5.657], [-6.293, 8.915, 5.655], [-7.563, 9.756, 5.665], [1.237, 1.771, 5.689], [-1.255, 1.8, 5.684], [-7.551, 6.236, 5.676], [-3.781, 5.359, 5.674], [-2.504, 2.69, 5.689], [-0.002, 3.604, 6.879], [1.26, 4.408, 6.887], [-1.252, 4.509, 6.895], [-7.559, 10.629, 6.899], [-5.043, 7.163, 6.89], [-3.779, 7.98, 6.902], [-6.282, 8.028, 6.906], [-2.533, 7.131, 6.914], [-8.838, 7.956, 6.943], [-2.494, 3.637, 6.942], [-7.539, 7.129, 6.95], [-3.793, 4.472, 6.95], [-7.251, 5.488, 8.506], [-4.051, 6.156, 8.514], [-7.568, 8.514, 8.621], [-3.745, 3.123, 8.636], [-0.318, 0.795, 8.729], [-0.905, 3.718, 8.729], [-5.866, 7.27, 10.206], [-5.458, 4.379, 10.225], [0.898, 2.554, 10.435], [-8.747, 6.677, 10.382], [-2.558, 4.958, 10.406], [-2.106, 1.949, 10.435], [-7.344, 8.358, 12.073], [-7.05, 5.467, 12.1], [-0.868, 3.758, 11.986], [-0.298, 0.71, 12.023], [-4.332, 6.225, 12.065], [-3.939, 3.263, 12.014], [-8.804, 6.717, 13.824], [-5.841, 7.29, 13.967], [-2.104, 1.967, 13.481], [0.856, 2.558, 13.536], [-5.401, 4.303, 13.934], [-2.512, 4.927, 13.581], [-7.745, 8.638, 15.423], [-7.118, 5.52, 15.453], [-0.824, 3.738, 15.456], [-0.647, 0.95, 15.428], [-3.973, 5.963, 15.482], [-3.518, 2.967, 15.478], [-8.829, 6.736, 16.977], [-5.873, 7.31, 16.944], [-2.057, 1.95, 17.428], [0.871, 2.55, 17.325], [-5.426, 4.321, 17.082], [-2.498, 4.918, 17.37], [-7.389, 8.378, 18.844], [-7.183, 5.572, 18.808], [-0.779, 3.719, 18.922], [-0.228, 0.655, 18.894], [-4.371, 6.24, 18.829], [-3.869, 3.206, 18.881]]}, "structure_relaxed_in_r2scan": {"lattice_angstrom": [[2.518, 3.561, 0.0], [-10.071, 7.121, 0.0], [5.921, -2.256, 30.747]], "species": ["Ir", "Ir", "Ir", "Ir", "Ir", "Ir", "Ti", "Ti", "Ti", "Ti", "Ti", "Ti", "C", "C", "C", "C", "C", "C", "C", "C", "C", "C", "C", "C", "C", "C", "C", "C", "C", "C", "C", "C", "C", "C", "C", "C", "C", "C", "C", "C", "C", "C", "C", "C", "C", "C", "C", "C", "C", "C", "C", "C", "C", "C", "C", "C", "C", "C", "C", "C", "C", "C", "C", "C", "C", "C", "C", "C", "C", "C", "C", "C", "C", "C", "C", "C", "C", "C", "C", "C", "C", "C", "C", "C", "C", "C", "C", "C", "C", "C", "C", "C", "C", "C", "C", "C", "C", "C", "C", "C", "C", "C", "C", "C", "C", "C", "C", "C", "C", "C", "C", "C", "C", "C", "C", "C", "C", "C", "C", "C", "C", "C", "C", "C", "C", "C", "C", "C", "C", "C", "C", "C", "C", "C", "C", "C", "C", "C", "C", "C", "C", "C", "C", "C", "C", "C", "C", "C", "C", "C", "C", "C", "C", "C", "C", "C", "Ti", "Ti", "Ti", "Ti", "Ti", "Ti", "Ir", "Ir", "Ir", "Ir", "Ir", "Ir", "Ti", "Ti", "Ti", "Ti", "Ti", "Ti", "Ir", "Ir", "Ir", "Ir", "Ir", "Ir", "Ti", "Ti", "Ti", "Ti", "Ti", "Ti", "Ir", "Ir", "Ir", "Ir", "Ir", "Ir", "Ti", "Ti", "Ti", "Ti", "Ti", "Ti"], "cartesian_positions_angstrom": [[-5.459, 7.828, -10.442], [-8.437, 7.241, -10.446], [-5.015, 4.838, -10.372], [1.206, 3.112, -10.416], [-2.095, 5.432, -10.214], [-1.698, 2.51, -10.23], [-6.665, 6.081, -8.725], [-7.222, 8.973, -8.72], [-3.833, 6.756, -8.561], [0.026, 1.2, -8.561], [-0.306, 4.261, -8.51], [-3.504, 3.701, -8.503], [-0.013, 2.655, -6.96], [-3.765, 5.342, -6.951], [-5.071, 6.158, -6.924], [1.29, 1.846, -6.93], [-2.502, 6.236, -6.901], [-1.282, 1.769, -6.899], [-1.267, 5.376, -6.914], [-2.508, 2.643, -6.904], [-7.544, 9.854, -6.894], [-6.305, 5.28, -6.884], [-6.292, 8.96, -6.878], [-7.549, 6.194, -6.866], [-5.05, 7.102, -5.683], [-0.004, 3.564, -5.674], [-3.767, 4.442, -5.673], [-8.792, 8.031, -5.686], [-6.295, 8.006, -5.684], [-5.03, 3.559, -5.663], [1.259, 4.445, -5.664], [-1.258, 4.445, -5.665], [-3.786, 7.971, -5.667], [-7.544, 7.135, -5.684], [-2.508, 3.569, -5.662], [0.015, 0.035, -5.664], [0.001, 2.666, -4.414], [-5.043, 6.217, -4.408], [-3.772, 5.341, -4.414], [1.267, 1.788, -4.411], [-6.284, 8.9, -4.41], [-2.514, 6.232, -4.401], [-1.258, 1.777, -4.401], [-7.541, 9.793, -4.404], [-1.258, 5.346, -4.4], [-2.512, 2.666, -4.401], [-7.551, 6.238, -4.408], [-6.304, 5.33, -4.406], [-7.553, 7.121, -3.147], [-6.294, 8.011, -3.147], [-2.518, 7.121, -3.147], [-3.777, 4.451, -3.147], [-5.036, 7.121, -3.147], [-3.777, 8.011, -3.147], [-2.518, 3.561, -3.147], [-1.259, 4.451, -3.147], [-7.553, 10.682, -3.147], [-8.812, 8.011, -3.147], [0.0, 3.561, -3.147], [-1.259, 0.89, -3.147], [-6.294, 8.902, -1.888], [-7.553, 6.231, -1.888], [-3.777, 5.341, -1.888], [-2.518, 6.231, -1.888], [-6.294, 5.341, -1.888], [-5.036, 6.231, -1.888], [-1.259, 5.341, -1.888], [-2.518, 2.67, -1.888], [-8.812, 8.902, -1.888], [-7.553, 9.792, -1.888], [-1.259, 1.78, -1.888], [0.0, 2.67, -1.888], [-7.553, 7.121, -0.629], [-6.294, 8.011, -0.629], [-2.518, 7.121, -0.629], [-3.777, 4.451, -0.629], [-5.036, 7.121, -0.629], [-3.777, 8.011, -0.629], [-2.518, 3.561, -0.629], [-1.259, 4.451, -0.629], [-7.553, 10.682, -0.629], [-8.812, 8.011, -0.629], [0.0, 3.561, -0.629], [1.259, 4.451, -0.629], [-6.294, 8.902, 0.629], [-7.553, 6.231, 0.629], [-3.777, 5.341, 0.629], [-2.518, 6.231, 0.629], [-6.294, 5.341, 0.629], [-5.036, 6.231, 0.629], [-1.259, 5.341, 0.629], [-2.518, 2.67, 0.629], [-8.812, 8.902, 0.629], [-7.553, 9.792, 0.629], [-1.259, 1.78, 0.629], [0.0, 2.67, 0.629], [-7.553, 7.121, 1.888], [-6.294, 8.011, 1.888], [-2.518, 7.121, 1.888], [-3.777, 4.451, 1.888], [-5.036, 7.121, 1.888], [-3.777, 8.011, 1.888], [-2.518, 3.561, 1.888], [-1.259, 4.451, 1.888], [-7.553, 10.682, 1.888], [-8.812, 8.011, 1.888], [0.0, 3.561, 1.888], [1.259, 4.451, 1.888], [-6.294, 8.902, 3.147], [-7.553, 6.231, 3.147], [-3.777, 5.341, 3.147], [-2.518, 6.231, 3.147], [-6.294, 5.341, 3.147], [-5.036, 6.231, 3.147], [-1.259, 5.341, 3.147], [-2.518, 2.67, 3.147], [-8.812, 8.902, 3.147], [-7.553, 9.792, 3.147], [-1.259, 1.78, 3.147], [0.0, 2.67, 3.147], [-3.778, 8.006, 4.404], [-0.006, 3.556, 4.402], [-5.036, 3.563, 4.401], [-5.039, 7.122, 4.4], [-1.257, 4.46, 4.406], [-6.288, 8.015, 4.399], [-7.546, 7.125, 4.415], [-8.818, 7.998, 4.409], [2.506, 3.554, 4.408], [1.25, 4.449, 4.412], [-3.775, 4.45, 4.414], [-2.512, 3.567, 4.412], [-2.517, 6.237, 5.666], [-1.242, 5.386, 5.666], [-6.289, 5.345, 5.669], [-0.012, 2.655, 5.678], [-5.041, 6.225, 5.663], [-6.285, 8.909, 5.662], [-7.56, 9.757, 5.671], [1.242, 1.764, 5.68], [-1.259, 1.779, 5.688], [-7.542, 6.231, 5.677], [-3.781, 5.353, 5.673], [-2.495, 2.693, 5.692], [-0.006, 3.585, 6.86], [1.253, 4.382, 6.889], [-1.245, 4.511, 6.877], [-7.559, 10.62, 6.908], [-5.054, 7.14, 6.902], [-3.777, 7.969, 6.926], [-6.266, 8.031, 6.898], [-2.529, 7.124, 6.906], [-8.84, 7.958, 6.931], [-2.481, 3.646, 6.927], [-7.538, 7.151, 6.962], [-3.788, 4.465, 6.953], [-7.2, 5.583, 8.518], [-4.012, 6.141, 8.503], [-7.551, 8.637, 8.553], [-3.693, 3.083, 8.574], [-0.295, 0.879, 8.713], [-0.845, 3.768, 8.732], [-5.821, 7.33, 10.225], [-5.424, 4.407, 10.227], [0.92, 2.601, 10.446], [-8.727, 6.726, 10.414], [-2.506, 5.0, 10.379], [-2.058, 2.014, 10.445], [-7.349, 8.422, 11.993], [-6.989, 5.488, 12.052], [-0.835, 3.821, 11.972], [-0.316, 0.791, 11.997], [-4.244, 6.232, 12.0], [-3.886, 3.31, 11.965], [-8.763, 6.753, 13.698], [-5.818, 7.335, 13.859], [-2.076, 2.026, 13.474], [0.889, 2.604, 13.496], [-5.389, 4.365, 13.88], [-2.483, 4.983, 13.563], [-7.689, 8.658, 15.33], [-7.096, 5.569, 15.377], [-0.799, 3.788, 15.375], [-0.569, 0.953, 15.345], [-3.984, 6.041, 15.42], [-3.548, 3.064, 15.404], [-8.804, 6.773, 16.874], [-5.856, 7.363, 16.898], [-2.04, 1.993, 17.276], [0.881, 2.596, 17.188], [-5.427, 4.385, 17.054], [-2.486, 4.975, 17.253], [-7.433, 8.472, 18.75], [-7.204, 5.654, 18.7], [-0.762, 3.76, 18.778], [-0.231, 0.709, 18.789], [-4.318, 6.277, 18.753], [-3.797, 3.229, 18.75]]}}], "notes_on_the_results": {"notes": ["at this strain the contact's ideal crystal is unstable, and distorts in the cell as it does in the bulk; the interface energy is rough, since a thin film needn't distort just as that bulk does, and each 0.03 eV an atom between them is worth about 0.2 J/m², or 10% of the interface energy", "the search could add or remove atoms at the chemical potentials given, as if from a reservoir, and the interface energy includes what that gained; had the two crystals been their only source, with pure elements left over, the same cells would give 3.34 J/m², or less if those elements reacted in turn"]}, "run_times": ["structure search with the learned potential PET-MAD, 3 runs (96 to 198 atoms): 787 to 1,423 s each on 16 vCPUs (AMD EPYC).", "r²SCAN relaxation in our DFT code (198 atoms): 688 s on 16 vCPUs (AMD EPYC).", "r²SCAN single point in our DFT code (198 atoms): 382 s on 16 vCPUs (AMD EPYC).", "relaxation of the strained bulk contact with the learned potential PET-MAD (2 atoms): 12 s on 4 vCPUs (AMD EPYC).", "relaxations of a shaken bulk supercell with the learned potential PET-MAD (48 atoms): 39 s on 16 vCPUs (AMD EPYC).", "r²SCAN relaxation of a bulk supercell of the contact in our DFT code (48 atoms): 63 s on 16 vCPUs (AMD EPYC).", "r²SCAN single point of a bulk supercell of the contact in our DFT code, 2 runs (48 atoms): 80 to 175 s each on 16 vCPUs (Intel Xeon).", "r²SCAN single points of the bulk references in our DFT code (2 atoms): 3 s on 16 vCPUs (AMD EPYC)."]}